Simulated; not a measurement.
{"formula": "Rb3AgPu2S6", "space_group": "C2/m", "property": "refractive index and optical absorption", "method": {"name": "r²SCAN+rVV10 by independent particles, moved to HSE06's gap, without excitons, local fields, phonons or spin–orbit coupling", "program": "dft", "known_error": "We have no test on magnets, and in our tests on 54 other crystals with direct gaps over 1.2 eV, it missed the refractive index measured below the gap by 3% on average."}, "notes": ["Spin–orbit coupling, which is left out, splits a partly filled f shell, and may change the gap and this spectrum markedly.", "The onsets share the error of HSE06's gap. We have no test on such magnets, and in our tests on four magnetic dioxides of actinides HSE06 missed the measured gap by 0.3 eV on average.", "The remaining notes are on the crystal's structure and ground state.", "A partly filled 5f shell has several states in r²SCAN, and a calculation can end in one that is up to 0.1 eV per atom above the lowest, with another gap and another ranking of the magnetic orders.", "r²SCAN puts the filled 5f levels of plutonium too high and the empty ones too low, so the real gap may be much wider than r²SCAN's.", "r²SCAN+rVV10 can choose the wrong magnetic order, or give one to a crystal that really has none."], "caution": "Some of these results are doubtful; see the notes after them.", "structure": {"cell": {"a": 6.927, "b": 12.279, "c": 7.919, "beta": 107.17}, "sites": [["Rb", "2a", 0, 0, 0], ["Rb", "4g", 0, 0.3443, 0], ["Ag", "2d", 0, 0.5, 0.5], ["Pu", "4h", 0, 0.1664, 0.5], ["S", "4i", 0.2156, 0, 0.6899], ["S", "8j", 0.2417, 0.3222, 0.6965]], "relaxed_in": "r²SCAN+rVV10", "starting_structure": "a calculated one from the Alexandria database"}, "values": {"refractive_index_at_long_wavelengths": 2.48, "electronic_permittivity": 6.17, "refractive_index_at_589_nm": 2.28, "refractive_index_at_589_nm_by_polarisation": {"at 18° from a": 2.14, "along b": 2.53, "at 35° from c": 2.26}, "birefringence_at_long_wavelengths": 0.467, "birefringence_at_589_nm": 0.393, "abbe_number": null, "onset_of_direct_absorption_at_1_per_μm_eV": 1.44, "onset_above_band_gap_eV": 0.07, "direct_absorption_at_589_nm_per_μm": 19, "efficiency_of_an_ideal_solar_cell_0.5_μm_thick_by_direct_absorption_percent": 31.5}, "ground_state": {"method": "r²SCAN+rVV10", "program": "dft", "energy_above_hull_meV_per_atom": 45, "magnetic_order": "antiferromagnetic"}, "notes_on_the_results": {"notes": ["Every transition is moved up by 0.80 eV, which makes the least direct gap 1.39 eV, as in HSE06. That is also its band gap, to within 0.02 eV.", "The transition across r²SCAN+rVV10's least direct gap is forbidden or nearly so: its Kane energy 2|p|²/m is under 0.01 eV. The first transition at that point whose mean Kane energy is 1 eV or more lies 3.04 eV higher.", "Some polarisation reaches 1 per μm at 1.39 eV, and at 1.73 eV all of them do, a spread of 0.33 eV. The first polarisation lies along a and the last nearly perpendicular to the ab plane, 84° apart.", "Up to 8 eV, the mean ε₂, smoothed by 0.1 eV, has 5 peaks, of which the lowest in energy and the most prominent are 3.7 at 2.1 eV, 2.1 at 3.0 eV, 4.5 at 5.1 eV and 4.5 at 6.0 eV.", "Light of 589 nm lies above the direct gap, so the index there is the real part of a complex one, which we haven't tested and which can change fast with the wavelength. The mean index doesn't rise from 656 nm to 486, where it is 2.55 and 2.19, so it has no Abbe number.", "Sunlight (AM1.5G) offers 34.0 mA/cm² above the band gap of 1.37 eV, of which a film 500 nm thick on a mirror, with no reflection at its front, absorbs 32.0. With only the radiative loss of a perfect absorber with that gap, a film's efficiency would be 31.5%. That is as uncertain as the absorption near the edge.", "The shift exceeds the gap that it corrects, so the strength of the absorption near the edge is uncertain. Where that absorption is strong, the index is uncertain too, even at long wavelengths. In a magnet one shift for all transitions is crude, and those within an ion's own shell, which colour many such crystals, are missing. With Pu, spin–orbit coupling could lower the edge by anything from almost nothing to about 1.2 eV, and no value from this spectrum is corrected for that. If p, d or f levels of Pu form a band edge, spin–orbit coupling mixes them, which can brighten a weak or forbidden transition, though not one that parity forbids, and can shrink the spread between polarisations. r²SCAN+rVV10 misplaces the f levels of Pu, so the transitions from or to them are unreliable.", "The remaining notes are on the crystal's structure and ground state.", "The ground state's moments on plutonium are the spins alone, without the orbital moments that spin–orbit coupling brings. The real moments on plutonium, and their order, may be quite different, or they may vanish."]}, "run_times": {"this_property": ["HSE06 single point with band energies (24 atoms, 12 k-points, bands at 8 k-points, spin-polarised): 14 min on 32 vCPUs (Intel Xeon).", "PBEsol+U single point, 2 runs (24 atoms, 6 k-points, spin-polarised): 20 s to 5.7 min each on 4 vCPUs (Intel Xeon).", "PBEsol+U search for the lowest filling of the orbitals (24 atoms, 6 k-points, spin-polarised, light settings): 18 min on 4 vCPUs (Intel Xeon).", "HSE06 single point with band energies, with its SCF unconverged, 2 runs (24 atoms, 12 k-points, bands at 8 k-points, spin-polarised): 3.7 to 6.6 min each on 32 vCPUs (Intel Xeon).", "r²SCAN+rVV10 single point with independent-particle optics, 2 runs (24 atoms, 80 k-points, spin-polarised): 2.4 min (1 k-point for the optics, 85 empty bands) and 52 min (163 empty bands, k·p interpolation between the k-points) on 16 vCPUs (Intel Xeon).", "Together these used 29 vCPU-hours."]}}